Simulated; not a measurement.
{"formula": "BaCu2Zn", "space_group": "Pmmn", "property": "relaxed structure and formation energy", "method": {"name": "r²SCAN", "program": "dft", "known_error": "On alloys and other crystals with few anions or none in our tests, it missed measured formation enthalpies by 0.05 eV per atom and volumes by 1.5% on average. Its competing phases and elements may have used any of our builds. Put on one zero, their energies agreed within 0.13 meV per atom in nine of ten, but about one magnetic run in fifty ended in another state."}, "notes": ["A learned potential took the relaxation's first steps, and DFT finished it. No distortion of lower symmetry was looked for, except any that an order of spins or orbitals brings, so the crystal may be unstable against one.", "The hull is built from a list of measured and predicted phases of these elements, in the same method. Most of those were relaxed by a learned potential and then loosely by DFT, which in a few left the potential's cell as it was.", "In our tests the cohesive energies of 22 transition metals missed by 0.4 eV per atom on average, and a compound carries its elements' errors in proportion.", "The states at the Fermi level are averaged over about 0.1 eV.", "The formation energy is relative to bcc Ba, fcc Cu and hcp Zn."], "values": {"formation_energy_eV_per_atom": -0.109, "energy_above_hull_meV_per_atom": 20, "cohesive_energy_eV_per_atom": 2.93, "band_gap_eV": 0.0, "states_at_fermi_level_per_eV_per_atom": 0.58, "unenhanced_sommerfeld_coefficient_mJ_per_K2_per_mol_of_atoms": 1.36, "density_g_per_cm3": 6.12, "volume_Å3_per_atom": 22.36, "magnetic_order": "none", "dimensions_of_bonding": 3, "is_polar": false, "nearest_neighbours_Å": {"Cu–Zn": 2.48, "Ba–Cu": 3.12}, "neighbours": {"Ba": "8 Cu (2 at 3.12, 2 at 3.35 and 4 at 3.60 Å) and 6 Zn (2 at 3.65, 2 at 3.69 and 2 at 3.90 Å)", "Cu": "3 Zn (1 at 2.48 and 2 at 2.51 Å), 3 Cu (1 at 2.55 and 2 at 2.56 Å) and 4 Ba (1 at 3.12, 1 at 3.35 and 2 at 3.60 Å)", "Zn": "6 Cu (2 at 2.48 and 4 at 2.51 Å) and 6 Ba (2 at 3.65, 2 at 3.69 and 2 at 3.90 Å)"}, "lowest_mixture_of_other_formulas": [{"formula": "BaCu3", "space_group": "R-3m", "share_of_atoms": 0.5, "formation_energy_eV_per_atom": -0.028, "structure_is_from": "Alexandria"}, {"formula": "BaCuZn2", "space_group": "P2_1/m", "share_of_atoms": 0.5, "formation_energy_eV_per_atom": -0.194, "structure_is_from": "Alexandria"}], "energy_above_that_mixture_meV_per_atom": 2}, "structure": {"origin_choice": 2, "cell": {"a": 4.311, "b": 6.978, "c": 5.946}, "sites": [["Ba", "2a", 0.25, 0.25, 0.1059], ["Cu", "4e", 0.25, 0.0676, 0.5849], ["Zn", "2b", 0.25, 0.75, 0.3983]], "relaxed_in": "r²SCAN", "before_relaxation": {"source": "a calculated one from the Alexandria database", "space_group": "Pmmn", "origin_choice": 2, "cell": {"a": 4.385, "b": 7.001, "c": 6.026}, "sites": [["Ba", "2a", 0.25, 0.25, 0.1116], ["Cu", "4e", 0.25, 0.0654, 0.5904], ["Zn", "2b", 0.25, 0.75, 0.3844]]}}, "notes_on_the_results": {"notes": ["The crystal lies 20 meV per atom above another structure of this formula, one from Alexandria in space group R-3m. That structure has a formation energy of −0.129 eV per atom and 22.3 Å³ per atom, and is listed with 4 atoms in its primitive cell. On its own mesh of k-points, that structure's gap is zero in r²SCAN.", "No lower state came from starting with parallel spins."]}, "run_times": {"relaxation_and_ground_state": ["The learned potential PET-MAD, first guess at the structure, which DFT may not use (8 atoms): 10 s on 4 vCPUs (Intel Xeon).", "r²SCAN single point, 5 runs (8 atoms): from 12 s (200 k-points, light settings) to 22 s (480 k-points) on 4 vCPUs (Intel Xeon), summing to 88 s.", "r²SCAN relaxation, 2 runs (8 atoms): 12 s (480 k-points, 5 steps) and 15 s (210 k-points, 7 steps) on 16 vCPUs (Intel Xeon).", "r²SCAN single point with band energies (8 atoms, 240 k-points, bands at 220 k-points): 12 s on 16 vCPUs (Intel Xeon).", "Together these used 17 vCPU-minutes."]}}